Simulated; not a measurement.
{"formula": "C7H5NdO7S", "space_group": "P-1", "property": "electric field gradients and quadrupole couplings", "method": {"name": "r²SCAN+rVV10", "program": "our DFT code", "known_error": "In our tests on 74 crystals, 83 quadrupole couplings of various elements lay typically 10% from the measured ones, and within 25% four times in five, though small ones can be far off."}, "notes": ["The gradients are for atoms at rest. Vzz is the tensor's principal value of largest size. A coupling is the size of eQVzz/h, for the isotope's tabulated quadrupole moment Q (Stone, IAEA, INDC(NDS)-0833, 2021). A site's number counts its element's sites in the structure's order.", "Our tests had no ²H. Where water or a CH₃, NH₃ or NH₄ group turns, a measured coupling is an average, and can be far smaller.", "Any hyperfine field from the 4f moments of Nd is left out.", "The remaining notes are on the crystal's structure and ground state.", "Nd is calculated as trivalent, with its 4f electrons held in the core, so their moment and levels are left out. Its PAW file is pslibrary's, regenerated with an added f projector that was set by agreement with VASP.", "The gap in r²SCAN+rVV10 is usually too narrow, but the 4f levels that are left out, above all Pr's and Tb's, can really lie inside a wide gap, and make the real one narrower still."], "caution": "Some of these results are doubtful; see the notes after them.", "structure": {"cell": {"a": 5.983, "b": 8.151, "c": 9.966, "alpha": 111.59, "beta": 95.44, "gamma": 93.06}, "sites": [["Nd", "2i", 0.2369, 0.3523, 0.0328], ["H", "2i", 0.33, 0.9323, 0.6093], ["H", "2i", 0.3387, 0.328, 0.4574], ["H", "2i", 0.3444, 0.8071, 0.3425], ["H", "2i", 0.3049, 0.7909, 0.9146], ["H", "2i", 0.4001, 0.9069, 0.073], ["C", "2i", 0.005, 0.1903, 0.4085], ["C", "2i", 0.0139, 0.6697, 0.2912], ["C", "2i", 0.1886, 0.8474, 0.5362], ["C", "2i", 0.1816, 0.3648, 0.6495], ["C", "2i", 0.188, 0.2986, 0.5002], ["C", "2i", 0.1973, 0.777, 0.3877], ["C", "2i", 0.3912, 0.455, 0.7441], ["O", "2i", 0.0202, 0.7677, 0.8399], ["O", "2i", 0.0267, 0.5998, 0.1487], ["O", "2i", 0.1401, 0.0558, 0.8416], ["O", "2i", 0.2625, 0.0542, 0.2092], ["O", "2i", 0.4375, 0.4205, 0.8596], ["O", "2i", 0.4373, 0.813, 0.986], ["O", "2i", 0.4725, 0.445, 0.2848], ["S", "2i", 0.0312, 0.0963, 0.2232]], "relaxed_in": "r²SCAN+rVV10", "starting_structure": "a measured one from the Crystallography Open Database"}, "values": {"sites": {"Nd": {"Vzz_1e21_V_per_m2": null}, "H1": {"Vzz_1e21_V_per_m2": 2.84, "asymmetry": 0.06, "isotope": "2H", "quadrupole_coupling_size_MHz": 0.197, "highest_NQR_line_MHz": 0.15}, "H2": {"Vzz_1e21_V_per_m2": 2.72, "asymmetry": 0.07, "isotope": "2H", "quadrupole_coupling_size_MHz": 0.188, "highest_NQR_line_MHz": 0.144}, "H3": {"Vzz_1e21_V_per_m2": 2.89, "asymmetry": 0.06, "isotope": "2H", "quadrupole_coupling_size_MHz": 0.2, "highest_NQR_line_MHz": 0.153}, "H4": {"Vzz_1e21_V_per_m2": 3.64, "asymmetry": 0.13, "isotope": "2H", "quadrupole_coupling_size_MHz": 0.252, "highest_NQR_line_MHz": 0.197}, "H5": {"Vzz_1e21_V_per_m2": 3.59, "asymmetry": 0.14, "isotope": "2H", "quadrupole_coupling_size_MHz": 0.248, "highest_NQR_line_MHz": 0.195}, "C1": {"Vzz_1e21_V_per_m2": -1.83, "asymmetry": 0.68}, "C2": {"Vzz_1e21_V_per_m2": -3.31, "asymmetry": 0.5}, "C3": {"Vzz_1e21_V_per_m2": 3.27, "asymmetry": 0.2}, "C4": {"Vzz_1e21_V_per_m2": 1.35, "asymmetry": 0.79}, "C5": {"Vzz_1e21_V_per_m2": 3.45, "asymmetry": 0.23}, "C6": {"Vzz_1e21_V_per_m2": 2.13, "asymmetry": 0.19}, "C7": {"Vzz_1e21_V_per_m2": 3.79, "asymmetry": 0.56}, "O1": {"Vzz_1e21_V_per_m2": 12.8, "asymmetry": 0.08, "Vzz_axis": "towards a neighbouring S", "isotope": "17O", "quadrupole_coupling_size_MHz": 7.95, "highest_NQR_line_MHz": 2.38}, "O2": {"Vzz_1e21_V_per_m2": 13.9, "asymmetry": 0.64, "Vzz_axis": "towards a neighbouring C", "isotope": "17O", "quadrupole_coupling_size_MHz": 8.58, "highest_NQR_line_MHz": 2.41}, "O3": {"Vzz_1e21_V_per_m2": 12.8, "asymmetry": 0.15, "Vzz_axis": "towards a neighbouring S", "isotope": "17O", "quadrupole_coupling_size_MHz": 7.95, "highest_NQR_line_MHz": 2.37}, "O4": {"Vzz_1e21_V_per_m2": 12.4, "asymmetry": 0.11, "Vzz_axis": "towards a neighbouring S", "isotope": "17O", "quadrupole_coupling_size_MHz": 7.67, "highest_NQR_line_MHz": 2.3}, "O5": {"Vzz_1e21_V_per_m2": 10.4, "asymmetry": 0.88, "Vzz_axis": "towards a neighbouring C", "isotope": "17O", "quadrupole_coupling_size_MHz": 6.45, "highest_NQR_line_MHz": 1.74}, "O6": {"Vzz_1e21_V_per_m2": -14.0, "asymmetry": 0.7, "Vzz_axis": "at 89° to the line to its nearest atom, an H", "isotope": "17O", "quadrupole_coupling_size_MHz": 8.69, "highest_NQR_line_MHz": 2.41}, "O7": {"Vzz_1e21_V_per_m2": -12.2, "asymmetry": 0.42, "Vzz_axis": "at 85° to its shortest bond (to C)", "isotope": "17O", "quadrupole_coupling_size_MHz": 7.53, "highest_NQR_line_MHz": 2.19}, "S": {"Vzz_1e21_V_per_m2": -3.8, "asymmetry": 0.59, "isotope": "33S", "quadrupole_coupling_size_MHz": 6.38, "highest_NQR_line_MHz": 3.37}}}, "ground_state": {"method": "r²SCAN+rVV10", "program": "our DFT code", "energy_above_hull_meV_per_atom": 161, "magnetic_order_without_4f_moments": "none"}, "notes_on_the_results": {"notes": ["In 10²¹ V/m², Vzz comes out as −5.93 (asymmetry 0.66) at Nd. That isn't given as a value, since the 4f electrons are frozen as a round shell, which leaves out their own gradient.", "By Löwdin's projections, O2's p orbital along the axis of Vzz holds 1.39 electrons, and the two across it 1.75 each on average; O3's p orbital along the axis of Vzz holds 1.45 electrons, and the two across it 1.78 each on average; O6's p orbital along the axis of Vzz holds 1.93 electrons, and the two across it 1.56 each on average. These counts move charge from anions to cations, so they compare only between sites with like neighbours, and to about 0.03 electron. In our tests such counts followed large changes of a gradient, but not always those of about 10%.", "Where the asymmetry is near 1, Vzz's sign and axis say little."]}, "run_times": {"this_property": ["Our DFT code, r²SCAN+rVV10 single point with electric field gradients (42 atoms, 105 k-points): 27 s on 16 vCPUs (AMD EPYC).", "Our DFT code, r²SCAN+rVV10 single point (42 atoms, 105 k-points): 40 s on 16 vCPUs (AMD EPYC).", "Together these used 18 vCPU-minutes."]}}